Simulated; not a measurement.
{"formula": "YPt3P", "space_group": "P4mm", "property": "optical response and colour of a metal", "method": {"name": "r²SCAN", "program": "our DFT code", "known_error": "In our tests on 21 metals, its reflectance near 633 nm missed the measured one by 4 percentage points in the median, but by 19 to 28 in copper, TiN and AuAl₂, and in an earlier test by 38 in VN."}, "notes": ["The spectrum is that of independent particles, without local fields or spin–orbit coupling. The free electrons' damping isn't calculated, but taken as 0.1 eV. The transitions between bands are smeared by 0.1 eV, and their lifetimes, which would smooth peaks and dips, are left out.", "A reflectance is a flat surface's at normal incidence, and the colour is that of its mirror reflection in daylight. They and ε are means over polarisations. The film is free-standing and has that mean ε, and the sunlight is AM1.5G. The sphere is far smaller than the wavelength, and a value for a range is a mean over photon energy.", "The lowest plasmon is taken as the first energy at which ε₁ rises through zero with an ε₂ under 2, or under 5 if that zero is sharp. The strongest peak of energy loss can lie far higher. Over 8 eV ε₁ often grazes zero, so the plasmon can be many eV wide, and another zero could have counted. Its energy hasn't been tested against measurement."], "structure": {"cell": {"a": 3.977, "c": 5.485}, "sites": [["Y", "1a", 0, 0, 0], ["Pt", "1b", 0.5, 0.5, 0.1596], ["Pt", "2c", 0.5, 0, 0.5193], ["P", "1b", 0.5, 0.5, 0.7526]], "relaxed_in": "r²SCAN", "starting_structure": "a calculated one, made by putting other elements into a structure from the Materials Project or the Crystallography Open Database and relaxing it with the learned potential PET-OMat"}, "values": {"unscreened_plasma_energy_of_free_electrons_eV": 4.11, "least_unscreened_plasma_energy_over_polarisations_eV": 3.99, "polarisation_of_plasmon_and_onset": "none, as they are those of the mean ε", "lowest_plasmon_eV": 15.49, "interband_onset_eV": null, "reflectance_percent": {"450 nm": 51, "550 nm": 54, "633 nm": 59, "650 nm": 60}, "permittivity_at_633_nm": {"ε1": -6.8, "ε2": 20}, "interband_ε2": {"0.5 eV": 47, "0.75 eV": 47, "1 eV": 34, "1.25 eV": 35, "1.5 eV": 34, "2 eV": 19, "3 eV": 12, "5 eV": 7.2}, "plasmonic_quality_−ε1/ε2_at_633_nm": 0.34, "colour_CIELAB": {"L*": 79, "a*": 2, "b*": 4, "C*": 5}, "sunlight_absorbed_by_an_opaque_piece_percent": 41, "daylight_through_a_10_nm_film_percent": 27, "width_of_hyperbolic_range_eV": 0.0, "absorption_of_a_small_sphere_in_water_um2_per_um3": {"400 to 700 nm": 17, "700 to 1350 nm": 4.5}, "mean_interband_ε2_from_800_to_2500_nm": 39}, "ground_state": {"method": "r²SCAN", "program": "our DFT code", "energy_above_hull_meV_per_atom": 0, "magnetic_order": "none"}, "notes_on_the_results": {"notes": ["The free electrons' plasma energy is 4.11 eV (4.0 across c and 4.3 along c). The mean ε₁ first rises through zero at 0.98 eV, but with an ε₂ of 36 that is too damped to count as a plasmon. The lowest zero that is sharp, or has little loss, is the plasmon at 15.49 eV.", "Up to 8 eV, the mean ε₂ of the transitions between bands has a local peak of 45 at 0.6 eV. It is already over 1 at 0.3 eV, the lowest energy that is looked at, so no onset is given. A clear window, in which it stays under 1 just above the plasmon, is looked for only where the plasmon lies under 5 eV.", "At 633 nm, by axis, ε is −10 + 25i across c and 0.32 + 12i along c. Depending on the polarisation, it reflects 66% across c and 44% along c, a contrast of 22 points.", "The absorption of a small sphere of it in water has no strong, clear peak between 0.5 and 5 eV, but rises to 59 μm² per μm³ by 5 eV. The sphere's plasmon needs ε₁ near −3.5 and a small ε₂.", "From 0.66 eV to 1.45 eV, ε₁ is negative for one polarisation and positive for another, and that is the widest of several such stretches. But to count as hyperbolic it has to be larger in size than ε₂ in both, and no such range is 0.05 eV wide. Within that stretch it comes nearest at 1.20 eV, where ε is 13 + 38i across c and −9.7 + 27i along c.", "The remaining notes are on the crystal's structure and ground state.", "An estimate puts this formula's other structure higher. It rests on a stored DFT result in VASP's r²SCAN, shifted by a fit to the scale of our DFT code's r²SCAN. Only the shift depends on a structure that a learned potential relaxed."]}, "run_times": {"this_property": ["Our DFT code, r²SCAN single point with independent-particle optics (5 atoms, 640 k-points, 47 empty bands): 6.5 min on 4 vCPUs (AMD EPYC)."]}}